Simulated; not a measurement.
{"formula": "RbTiP2O7", "space_group": "P2_1/c", "property": "electric field gradients and quadrupole couplings", "method": {"name": "r²SCAN+U (U = 1.4 eV on Ti)", "program": "dft", "known_error": "In our tests on 74 crystals, none a known magnet or with a U, 83 quadrupole couplings lay typically 10% from the measured ones, but small ones can be far off, and in four salts with nearly degenerate d orbitals Fe's Mössbauer splittings were mostly 1.6 to 3 times too large."}, "notes": ["The gradients are for atoms at rest. Vzz is the tensor's principal value of largest size. A coupling is the size of eQVzz/h, for the isotope's tabulated quadrupole moment Q (Stone, IAEA, INDC(NDS)-0833, 2021). A site's number counts its element's sites in the structure's order.", "The gradients are those of the magnetic state, whose order, uneven filling of the orbitals or slight distortion can give a site a gradient or an asymmetry that the structure's symmetry forbids. Where it makes a site's atoms differ, the largest is given. An NQR line leaves out the hyperfine field of that order, which would split it.", "The remaining notes are on the crystal's structure and ground state.", "r²SCAN+U can choose the wrong magnetic order, or give one to a crystal that really has none.", "A U can give moments to a compound with one d electron that really has none, as it does the metal SrVO₃, and VO₂, whose ions really pair."], "caution": "The crystal's structure or ground state is in some doubt; see the notes after the results.", "values": {"sites": {"Rb": {"Vzz_1e21_V_per_m2": -3.55, "asymmetry": 0.5, "isotope": "87Rb", "quadrupole_coupling_size_MHz": 11.5, "highest_NQR_line_MHz": 5.97}, "Ti": {"Vzz_1e21_V_per_m2": 6.3, "asymmetry": 0.12, "Vzz_axis": "towards a neighbouring O", "isotope": "49Ti", "quadrupole_coupling_size_MHz": 37.6, "highest_NQR_line_MHz": 8.05}, "P1": {"Vzz_1e21_V_per_m2": 5.07, "asymmetry": 0.15}, "P2": {"Vzz_1e21_V_per_m2": 5.44, "asymmetry": 0.35}, "O1": {"Vzz_1e21_V_per_m2": 8.96, "asymmetry": 0.2, "isotope": "17O", "quadrupole_coupling_size_MHz": 5.55, "highest_NQR_line_MHz": 1.65}, "O2": {"Vzz_1e21_V_per_m2": 8.55, "asymmetry": 0.2, "isotope": "17O", "quadrupole_coupling_size_MHz": 5.29, "highest_NQR_line_MHz": 1.57}, "O3": {"Vzz_1e21_V_per_m2": 9.47, "asymmetry": 0.17, "isotope": "17O", "quadrupole_coupling_size_MHz": 5.86, "highest_NQR_line_MHz": 1.75}, "O4": {"Vzz_1e21_V_per_m2": 9.42, "asymmetry": 0.14, "isotope": "17O", "quadrupole_coupling_size_MHz": 5.83, "highest_NQR_line_MHz": 1.74}, "O5": {"Vzz_1e21_V_per_m2": 12.7, "asymmetry": 0.51, "isotope": "17O", "quadrupole_coupling_size_MHz": 7.89, "highest_NQR_line_MHz": 2.26}, "O6": {"Vzz_1e21_V_per_m2": 8.93, "asymmetry": 0.16, "isotope": "17O", "quadrupole_coupling_size_MHz": 5.53, "highest_NQR_line_MHz": 1.65}, "O7": {"Vzz_1e21_V_per_m2": 8.95, "asymmetry": 0.17, "isotope": "17O", "quadrupole_coupling_size_MHz": 5.54, "highest_NQR_line_MHz": 1.65}}}, "structure": {"cell": {"a": 7.55, "b": 10.335, "c": 8.282, "beta": 105.6}, "sites": [["Rb", "4e", 0.1879, 0.1825, 0.0538], ["Ti", "4e", 0.2362, 0.6005, 0.2594], ["P", "4e", 0.1328, 0.5976, 0.8287], ["P", "4e", 0.438, 0.6361, 0.687], ["O", "4e", -0.002, 0.5016, 0.2735], ["O", "4e", 0.0832, 0.7333, 0.7603], ["O", "4e", 0.1494, 0.5893, 0.0141], ["O", "4e", 0.3234, 0.6069, 0.5094], ["O", "4e", 0.3335, 0.5624, 0.8075], ["O", "4e", 0.371, 0.0785, 0.7722], ["O", "4e", 0.4469, 0.7209, 0.2312]], "relaxed_in": "r²SCAN+U (U = 1.4 eV on Ti)", "starting_structure": "a calculated one from the Materials Project"}, "ground_state": {"method": "r²SCAN+U", "program": "dft", "energy_above_hull_meV_per_atom": 0, "magnetic_order": "ferromagnetic", "kind_of_order_is_decided_in_this_method": false}, "notes_on_the_results": {"notes": ["Among the atoms of Ti, Vzz lies along 2 different directions.", "The remaining notes are on the crystal's structure and ground state.", "The magnetic order is undecided, since the lowest states are too close to rank with confidence.", "The gap depends on the order: in r²SCAN+U and on the same k-points, another state, with opposed spins and no net moment, has a gap that is 0.20 eV wider.", "The electrons with a U may settle in several states, and this is the lowest that a search found in this cell."]}, "run_times": {"this_property": ["r²SCAN+U single point with electric field gradients (44 atoms, 72 k-points, spin-polarised): 93 s on 16 vCPUs (AMD EPYC)."]}}